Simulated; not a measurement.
{"formula": "YCuS2", "space_group": "P2/m", "property": "band gap", "method": {"name": "HSE06, without phonons or spin–orbit coupling, but for the values that name the coupling", "program": "dft", "known_error": "In our tests on 80 compounds of Cu or Ag, HSE06 missed the measured gap by 0.35 eV on average, and was usually too narrow."}, "notes": ["Coordinates of k are in the reciprocal axes of the conventional cell."], "caution": "The crystal's structure or ground state is in some doubt; see the notes after the results.", "structure": {"cell": {"a": 6.16, "b": 3.905, "c": 6.794, "beta": 90.45}, "sites": [["Y", "1a", 0, 0, 0], ["Y", "1f", 0, 0.5, 0.5], ["Cu", "2m", 0.3752, 0, 0.327], ["S", "2m", 0.2502, 0, 0.6645], ["S", "2n", 0.2521, 0.5, 0.1719]], "relaxed_in": "r²SCAN", "starting_structure": "a calculated one from the Alexandria database"}, "values": {"band_gap_eV": 2.11, "gap_type": "indirect", "valence_top_at": "Γ", "conduction_bottom_at": "zone-boundary point k = (0.5, 0.5, −0.5)", "least_direct_gap_eV": 2.48, "least_direct_gap_at": "Γ", "band_gap_with_spin_orbit_eV": 2.11}, "ground_state": {"method": "r²SCAN", "program": "dft", "energy_above_hull_meV_per_atom": 7, "band_gap_eV": 1.39, "magnetic_order": "none"}, "notes_on_the_results": {"notes": ["Spin–orbit coupling doesn't change the gap in r²SCAN on this structure, and so is taken not to change HSE06's.", "The remaining notes are on the crystal's structure and ground state.", "The crystal lies 7 meV per atom above another structure of this formula, one from the Materials Project in space group Pnma."]}, "run_times": {"this_property": ["HSE06 single point with band energies (8 atoms, 96 k-points, bands at 5 k-points): 22 s on 16 vCPUs (AMD EPYC).", "r²SCAN+SOC single point with band energies (8 atoms, 60 k-points, with a search for the band edges over many further k-points): 8 s on 16 vCPUs (AMD EPYC).", "Together these used 8.0 vCPU-minutes.", "Of these, the runs added for a study of the band edges with spin–orbit coupling (methods run: r²SCAN+SOC) used 2.1 vCPU-minutes.", "A calculation may also rest on runs that weren't added for it."]}}